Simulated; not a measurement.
{"formula": "Sr3CoON2", "space_group": "P4/mmm", "property": "relaxed structure and formation energy", "method": {"name": "r²SCAN", "program": "dft", "known_error": "On compounds other than oxides and halides in our tests, it missed measured formation enthalpies by 0.06 eV per atom and volumes by 1.6% on average. Its competing phases and elements may have used any of our builds. Put on one zero, their energies agreed within 0.13 meV per atom in nine of ten, but about one magnetic run in fifty ended in another state."}, "notes": ["A learned potential took the relaxation's first steps, and DFT finished it. No distortion of lower symmetry was looked for, except any that an order of spins or orbitals brings, so the crystal may be unstable against one.", "The hull is built from a list of measured and predicted phases of these elements, in the same method. Most of those were relaxed by a learned potential and then loosely by DFT, which in a few left the potential's cell as it was.", "In our tests the cohesive energies of 22 transition metals missed by 0.4 eV per atom on average, and a compound carries its elements' errors in proportion.", "A label such as Sr1 counts that element's sites, in the structure's order.", "Our list of phases has no other structure of this formula, so none was compared.", "Its gap is called direct or indirect in the zone of the magnetic cell, which is twice as large as the crystal's primitive cell and folds its bands.", "r²SCAN can choose the wrong magnetic order, or give one to a crystal that really has none."], "caution": "Some of these results are doubtful; see the notes after them.", "values": {"formation_energy_eV_per_atom": -1.332, "energy_above_hull_meV_per_atom": 8, "cohesive_energy_eV_per_atom": 4.55, "band_gap_eV": 0.56, "gap_is_direct": false, "least_direct_gap_eV": 0.82, "density_g_per_cm3": 4.78, "volume_Å3_per_atom": 18.14, "magnetic_order": "antiferromagnetic", "kind_of_order_is_decided_in_this_method": true, "net_moment_μB_per_formula_unit": 0.0, "dimensions_of_bonding": 3, "is_polar": false, "nearest_neighbours_Å": {"Co–N": 1.77, "Sr–O": 2.51}, "neighbours": {"Sr1": "4 O at 2.67 Å and 2 N at 2.67 Å [SrO₄N₂ octahedron]", "Sr2": "1 O at 2.51 Å and 4 N at 2.68 Å [SrON₄ square pyramid]", "Co": "2 N at 1.77 Å (180° apart)", "O": "6 Sr (2 at 2.51 and 4 at 2.67 Å)", "N": "1 Co at 1.77 Å and 5 Sr (1 at 2.67 and 4 at 2.68 Å)"}, "shortest_distances_of_other_pairs_Å": {"Sr–Co": 3.3, "Sr–Sr": 3.67, "Co–Co": 3.78}, "lowest_mixture_of_other_formulas": [{"formula": "Sr2CoN2", "space_group": "I4/mmm", "share_of_atoms": 0.714, "formation_energy_eV_per_atom": -0.685, "structure_is_from": "the Materials Project"}, {"formula": "SrO", "space_group": "Fm-3m", "share_of_atoms": 0.286, "formation_energy_eV_per_atom": -2.976, "structure_is_from": "the Materials Project"}], "energy_above_that_mixture_meV_per_atom": 8}, "structure": {"cell": {"a": 3.778, "c": 8.894}, "sites": [["Sr", "1a", 0, 0, 0], ["Sr", "2h", 0.5, 0.5, 0.2824], ["Co", "1b", 0, 0, 0.5], ["O", "1c", 0.5, 0.5, 0], ["N", "2g", 0, 0, 0.3006]], "relaxed_in": "r²SCAN", "before_relaxation": {"source": "a calculated one, made by putting other elements into a structure from the Materials Project or the Crystallography Open Database and relaxing it with the learned potential PET-OMat", "space_group": "P4/mmm", "cell": {"a": 3.779, "c": 8.844}, "sites": [["Sr", "1a", 0, 0, 0], ["Sr", "2h", 0.5, 0.5, 0.292], ["Co", "1b", 0, 0, 0.5], ["O", "1c", 0.5, 0.5, 0], ["N", "2g", 0, 0, 0.3035]]}}, "notes_on_the_results": {"notes": ["Through its 4 O and 2 N, Sr1 shares edges with 12 Sr, and corners with 4 Sr (Sr–O–Sr 180°). Through its 1 O and 4 N, Sr2 shares edges with 8 Sr, and corners with 5 Sr (Sr–O/N–Sr 173 to 180°). That count leaves out Co.", "The formation energy is relative to fcc Sr (ferromagnetic in r²SCAN, unlike the real metal; the moments lower that metal by about 8 meV per Sr atom), ferromagnetic fcc Co (lower in r²SCAN than its usual form), O₂ molecules and N₂ molecules.", "Without a U, the gap in r²SCAN of a compound with moments on an open d shell can be several times too narrow."]}, "run_times": {"relaxation_and_ground_state": ["r²SCAN single point, 8 runs: from 8 s (7 atoms, 384 k-points, light settings) to 23 s (7 atoms, 648 k-points, spin-polarised) on 4 vCPUs (AMD EPYC), summing to 2.1 min.", "r²SCAN single point, 5 runs (14 atoms, spin-polarised): from 8 s (243 k-points, light settings) to 13 s (400 k-points) on 16 vCPUs (AMD EPYC), summing to 50 s.", "r²SCAN relaxation, 2 runs (spin-polarised): 10 s (7 atoms, 294 k-points, 6 steps) and 12 s (14 atoms, 72 k-points, 4 steps) on 16 vCPUs (AMD EPYC).", "r²SCAN relaxation (7 atoms, 294 k-points, 6 steps): 17 s on 4 vCPUs (AMD EPYC).", "r²SCAN single point with band energies, 2 runs (14 atoms, 400 k-points, spin-polarised): 24 s (bands at 36 k-points) and 30 s (bands at 113 k-points) on 16 vCPUs (AMD EPYC).", "Together these used 43 vCPU-minutes."]}}